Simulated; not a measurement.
{"material": "amorphous Sb₆Se₈₀Te₁₄", "family": "infrared chalcogenide glasses", "design": {"base": "Se", "second": "Te", "second_percent": 14, "third": "Sb", "third_percent": 6, "fourth": null, "fourth_percent": 0}, "nominal_atomic_percent": {"Sb": 6.0, "Se": 80.0, "Te": 14.0}, "method": "One cell of this glass, which learned potentials quenched from the melt and DFT then relaxed. One cell's values scatter about the glass's. The melts were cooled under a load, which was chosen to bring six trial glasses near their measured densities. So fast a quench leaves more disorder than a real glass has, and the composition may really crystallise or unmix. VASP then calculated the cells in r²SCAN+rVV10 at one k-point, without spin. A cell counts as relaxed if no force is over 0.15 eV/Å. A learned potential proposes how the ions follow a strain or a field, and directions in which it slides are pinned. That can leave one cell's modulus a fifth too high. The moduli are Voigt's averages, an upper bound. Neighbours are counted within 0.4 Å of the sum of their covalent radii but not across four-membered rings, and their means are over the atoms. The mean bond length averages each kind of bond's median. The formation energy is from the elements' crystals and molecules, whose runs had their own cutoff and k-meshes, with no correction. The electrons' responses are plain r²SCAN's. The spectrum is of independent electrons on a finer mesh, with the empty bands raised by HSE06's shift. Tauc's line is fitted where α is 100,000 to 400,000 per cm. The index is at 1550 nm, from that spectrum alone. The index leaves out the defects' absorption, below the Tauc gap or under 0.25 eV in r²SCAN. A nearly gapless cell's index can be a fifth from the others'.", "check_against_measurements": {"summary": "Against measurements on chalcogenide films and glasses, this method's mean error, and its root-mean-square error in a change, were: density 3% low and 4% (32 cases, and 1 with no value); Young's modulus 14% low and 20% (32 cases); index 7% high and 11% (18 cases); dielectric constant κ 4% high and 24% (8 cases, and 2 with no value); Tauc gap 22% low and 29% (27 cases). Over amorphous materials of all sorts, they were 1% high and 2% for 50 bond lengths, and 1% high and 13% for 53 coordination numbers. Between like materials the Tauc gap did no better than predicting no change. There were too few cases to judge dielectric constant κ. No formation energy or thermal conductivity was compared.", "properties": {"density": {"bar": "met", "least_change_taken_as_resolved": "10%"}, "Young's modulus": {"bar": "missed, with an error in a change of 20%, against a bar of 13% and 44% for predicting no change", "least_change_taken_as_resolved": "22%"}, "refractive index": {"bar": "missed, with an error in a change of 11%, against a bar of 3.5% and 22% for predicting no change", "least_change_taken_as_resolved": "13%"}, "mean bond length": {"bar": "missed, with an error in a change of 2.7% among films, against a bar of 2% and 22% for predicting no change", "least_change_taken_as_resolved": "4%"}, "mean coordination number": {"bar": "missed, with an error in a change of 13% (15% among films), against a bar of 10% and 69% for predicting no change", "least_change_taken_as_resolved": "17%"}}, "failed": {"Tauc gap, between like materials": "an error in a change of 29%, against a bar of 9% and 24% for predicting no change"}}, "atoms_in_the_cell": {"Sb": 6, "Se": 80, "Te": 14}, "density_g_per_cm3": 4.57, "youngs_modulus_gpa": 13.702, "mean_coordination": 2.08, "mean_bond_length_angstrom": 2.467, "formation_energy_ev_per_atom": 0.064, "static_dielectric_constant": 12.193, "refractive_index": 3.181, "tauc_gap_ev": 1.069, "bulk_modulus_gpa": 11.179, "shear_modulus_gpa": 5.288, "electronic_dielectric_constant": 9.114, "hse06_gap_between_levels_at_gamma_ev": 0.876, "failures": [], "structure_from_the_learned_potential": {"cubic_cell_side_angstrom": 14.641, "positions_angstrom": {"Sb": [[13.157, 8.911, 11.595], [11.075, 7.153, 1.5], [12.179, 5.063, 9.377], [2.464, 6.079, 4.469], [13.803, 11.505, 14.216], [6.749, 12.16, 0.91]], "Se": [[1.433, 5.723, 0.449], [3.47, 9.553, 3.682], [10.193, 12.845, 0.464], [2.249, 9.057, 5.605], [3.418, 4.338, 12.386], [4.187, 9.625, 14.335], [11.659, 14.051, 3.719], [2.923, 13.173, 11.194], [12.928, 6.731, 13.705], [7.697, 10.012, 4.976], [13.126, 2.465, 14.624], [6.421, 9.598, 0.505], [2.977, 9.319, 10.629], [4.214, 12.288, 1.534], [11.674, 10.067, 2.211], [7.257, 3.977, 2.568], [1.146, 6.282, 8.974], [13.257, 0.473, 1.245], [0.86, 14.502, 0.873], [5.027, 13.666, 8.054], [10.026, 14.535, 2.106], [6.617, 0.604, 2.078], [10.508, 4.559, 1.447], [3.692, 6.182, 0.885], [8.791, 7.534, 2.879], [10.217, 14.393, 11.534], [5.992, 4.35, 4.502], [0.822, 11.094, 1.791], [9.193, 2.986, 9.339], [10.58, 12.371, 4.998], [6.479, 5.605, 8.718], [5.116, 7.858, 3.73], [9.921, 11.904, 9.176], [9.474, 6.172, 12.172], [11.067, 9.974, 12.693], [0.828, 3.203, 3.344], [12.501, 6.466, 3.653], [0.536, 13.563, 13.367], [0.792, 1.805, 11.05], [6.304, 8.245, 5.714], [7.155, 11.637, 6.554], [9.545, 10.907, 1.643], [0.503, 9.453, 13.291], [12.567, 13.173, 7.61], [12.718, 11.587, 11.613], [13.607, 3.051, 8.1], [14.297, 5.781, 10.731], [0.922, 12.58, 4.674], [6.784, 2.019, 6.77], [11.974, 10.539, 4.594], [5.81, 6.916, 10.532], [7.864, 11.008, 9.935], [6.222, 1.851, 13.215], [0.53, 4.484, 5.283], [9.943, 1.483, 13.125], [6.706, 13.933, 4.079], [4.165, 7.448, 13.567], [4.387, 1.195, 1.781], [9.39, 7.965, 13.623], [5.204, 3.846, 13.885], [1.146, 2.925, 8.95], [13.725, 14.035, 9.549], [3.845, 14.168, 0.199], [14.054, 8.176, 4.153], [11.717, 5.058, 12.74], [3.784, 3.876, 3.738], [9.733, 6.874, 9.881], [1.605, 12.456, 6.864], [8.229, 2.807, 12.32], [5.042, 12.845, 10.268], [7.73, 10.841, 12.258], [1.58, 3.753, 13.746], [6.597, 12.841, 13.027], [5.082, 9.0, 9.65], [1.623, 0.127, 7.618], [1.026, 0.859, 4.104], [12.797, 4.02, 1.704], [13.166, 10.956, 7.506], [3.497, 6.555, 6.805], [12.628, 6.798, 7.415]], "Te": [[4.431, 4.355, 7.856], [11.256, 9.688, 8.827], [4.46, 11.693, 6.526], [2.976, 1.093, 5.714], [10.509, 3.016, 7.072], [7.545, 1.038, 8.993], [8.425, 0.78, 5.242], [10.174, 7.296, 6.87], [1.139, 8.848, 8.929], [9.455, 4.961, 5.455], [11.825, 1.067, 9.922], [7.399, 6.161, 1.26], [3.162, 1.096, 11.54], [0.232, 8.647, 1.672]]}}, "structure_relaxed_by_dft": {"cubic_cell_side_angstrom": 14.752, "positions_angstrom": {"Sb": [[12.696, 9.188, 11.204], [11.459, 7.17, 1.761], [12.296, 5.165, 9.633], [2.324, 5.931, 4.244], [14.035, 11.498, 14.053], [6.535, 11.906, 0.908]], "Se": [[1.329, 5.512, 0.745], [3.01, 9.664, 4.813], [10.201, 12.782, 0.109], [3.977, 9.755, 6.882], [3.417, 4.198, 12.747], [3.827, 9.565, 14.41], [11.561, 14.065, 3.386], [2.822, 13.321, 10.822], [12.718, 6.768, 14.02], [7.813, 10.074, 4.691], [13.136, 2.586, 14.425], [6.19, 9.481, 0.066], [2.578, 9.549, 10.909], [3.628, 11.931, 1.989], [11.937, 9.83, 1.661], [7.45, 4.067, 2.455], [0.995, 6.441, 9.303], [13.139, 0.363, 0.466], [0.659, 14.591, 0.698], [5.498, 13.95, 8.251], [10.067, 14.574, 1.599], [6.911, 0.368, 2.068], [10.833, 4.515, 1.909], [3.566, 6.145, 0.845], [9.034, 7.59, 2.87], [10.289, 14.625, 11.754], [6.184, 4.388, 4.427], [1.071, 11.357, 2.223], [8.96, 3.394, 9.349], [10.694, 12.136, 4.407], [6.336, 6.281, 8.518], [4.776, 8.407, 3.526], [10.118, 12.173, 9.532], [9.287, 6.471, 12.424], [10.692, 10.043, 12.691], [1.184, 2.752, 3.006], [12.992, 6.498, 3.768], [1.103, 13.298, 13.518], [0.786, 1.691, 11.176], [6.448, 8.137, 5.047], [7.478, 11.447, 6.555], [9.05, 11.06, 1.219], [0.561, 9.283, 13.754], [12.489, 13.56, 7.146], [13.424, 11.651, 11.522], [13.741, 3.264, 8.279], [14.317, 5.887, 11.108], [0.831, 12.063, 5.656], [6.967, 1.849, 6.694], [12.3, 10.453, 3.902], [5.541, 7.118, 10.574], [7.917, 11.387, 10.047], [6.164, 1.72, 13.62], [0.527, 4.098, 4.824], [9.9, 1.729, 13.154], [7.371, 13.868, 4.049], [3.751, 7.39, 13.573], [4.609, 0.788, 2.287], [9.586, 8.367, 13.917], [5.083, 3.644, 14.397], [1.111, 3.102, 9.22], [13.539, 14.299, 9.208], [3.702, 13.956, 0.806], [14.54, 8.107, 4.46], [11.392, 5.116, 13.234], [4.001, 3.887, 3.634], [9.766, 7.136, 10.314], [2.139, 12.646, 7.511], [7.941, 2.729, 12.37], [5.032, 12.823, 10.245], [7.45, 10.941, 12.268], [1.457, 3.658, 13.87], [6.532, 12.943, 13.25], [4.823, 9.337, 10.182], [1.865, 0.279, 7.686], [1.378, 0.615, 4.002], [13.016, 3.767, 1.744], [13.59, 11.53, 6.935], [2.952, 6.485, 6.744], [12.719, 6.88, 7.647]], "Te": [[4.558, 4.715, 7.624], [11.382, 10.099, 8.785], [4.98, 12.165, 6.29], [3.264, 0.935, 5.701], [10.49, 3.254, 7.294], [7.701, 1.136, 9.024], [8.835, 0.791, 5.288], [10.302, 7.411, 7.013], [0.842, 8.988, 9.117], [9.604, 5.155, 5.534], [11.888, 1.2, 10.07], [7.43, 6.363, 1.358], [3.161, 1.014, 11.638], [0.671, 8.964, 1.706]]}}, "run_times": ["melt and quench on a learned NEP in LAMMPS, and an anneal on PET-MAD-S 1.6, 6 runs (100 atoms): 984 to 1,015 s each on 4 vCPUs (AMD EPYC).", "r²SCAN+rVV10 relaxation in VASP, 6 runs (100 atoms): 864 to 2,783 s each on 16 vCPUs (AMD EPYC, Intel Xeon).", "r²SCAN response to a field in VASP, 2 runs (100 atoms): 3,344 to 3,828 s each on 16 vCPUs (AMD EPYC).", "r²SCAN+rVV10 force constants in VASP, 2 runs (100 atoms): 551 to 792 s each on 16 vCPUs (Intel Xeon).", "r²SCAN+rVV10 elastic constants in VASP, 5 runs (100 atoms): 937 to 3,634 s each on 16 vCPUs (AMD EPYC).", "HSE06 levels in VASP, 3 runs (100 atoms): 170 to 283 s each on 16 vCPUs (AMD EPYC).", "r²SCAN optical spectrum in VASP, 3 runs (100 atoms): 721 to 1,013 s each on 16 vCPUs (AMD EPYC).", "r²SCAN response to a field in VASP, with no result: 131 s on 16 vCPUs (AMD EPYC)."]}